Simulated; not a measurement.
{"formula": "Ti3ReRh2", "space_group": "P4/mmm", "property": "Bader charges", "method": {"name": "r²SCAN, with Bader's analysis of the density", "program": "our DFT code", "known_error": "In our tests on over 100 crystals, our DFT code's and VASP's mean charges of an element differed by 0.01 e in the median, and by about 0.3 e at most, in perchlorates, where our DFT code's match a calculation with all the electrons."}, "notes": ["Sites are numbered by element in the order of the structure's list, and are given only where an element's atoms differ by 0.05 e or more.", "A Bader charge is not an oxidation state: in a salt it's usually smaller, and in an alloy it also counts how the atoms share the space.", "Our own script averages the atoms' charges, and gives any maximum of the density on a bond between two like atoms of a non-metal or metalloid to those atoms.", "Electrons between the atoms, as in an electride, count as an atom's unless the density has a maximum there.", "The values leave out spin–orbit coupling."], "values": {"mean_charges_e": {"Ti": 1.44, "Re": -1.51, "Rh": -1.4}, "charges_of_unlike_sites_e": {"Ti1": 1.49, "Ti2": 1.41}, "mean_basin_volumes_Å3": {"Ti": 9.3, "Re": 21.1, "Rh": 20.0}}, "structure": {"cell": {"a": 3.112, "c": 9.176}, "sites": [["Ti", "1a", 0, 0, 0], ["Ti", "2g", 0, 0, 0.3381], ["Re", "1d", 0.5, 0.5, 0.5], ["Rh", "2h", 0.5, 0.5, 0.1618]], "relaxed_in": "r²SCAN", "starting_structure": "a calculated one from the Alexandria database"}, "ground_state": {"method": "r²SCAN", "program": "our DFT code", "energy_above_hull_meV_per_atom": 6, "magnetic_order": "none"}, "run_times": {"this_property": ["Our DFT code, r²SCAN single point with Bader charges (6 atoms, 968 k-points): 17 s on 4 vCPUs (Intel Xeon)."]}}